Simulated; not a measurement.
{"series": "Sr through openings in monolayer 1H-WS₂", "what_changes": "the opening", "about": "These values are gathered from the members' own records, and the series may have further members that aren't given here. A pair of members is compared in the methods that have both. The methods disagree on it if two put it in opposite orders, each by more than any stated margin, and it's otherwise too close to tell if one is within that margin. Signs are counted likewise. A percentage is null where the mean size is within the margin. Agreement between methods doesn't show that they're right.", "quantities": [{"quantity": "the barrier for one neutral atom to pass through, from where it lands on the upper face (0 where it falls into the opening; a low one can hide a deep trap, as it leaves out the energy to get away), in eV", "methods_and_checks": ["Plane-wave PAW DFT in our DFT code, on a neutral, free-standing sheet. r²SCAN+rVV10 (in TaS₂ and NbS₂, rev-vdW-DF2) relaxed the minima and paths, which the learned potential PET-MAD-S 1.6 proposed, and the other functionals are single points at its structures. The barriers are unchecked, as we found no measured one for a metal's passage through a known opening. Against related measurements, mostly on supported sheets or bulk crystals, r²SCAN+rVV10 missed two of our marks. Taking a top under the free atom's energy plus 0.3 eV as passable, it gave 4 of 5 reported outcomes (3 of them inferred with DFT's help), but not the only one that was blocked, Au at bilayer silica. For K on graphene it gave a binding 46% (0.46 eV) stronger, and a height just over 7% lower, than those on graphite, against marks of 25% and 7%. It met our marks on 6 bond lengths in graphene's holes (1.2% off on average; 4 are EXAFS fits of N-doped carbon powders) and on adatoms' sites and magnetism (5 of 6 right, but not Co's site). The search can miss a lower path or minimum. A second one, with other random starts and twice the effort, moved 5 of 58 random cases' barriers by over 0.1 eV: one down by 0.4 eV (53%), and four up by 8 to 14%. Another learned potential led DFT to a barrier over 0.1 eV lower in 2 of 27 (by 4 to 5%), and to such a deeper minimum in 1 of 28 (by 7% of its binding). Cells about twice as large moved 10 barriers by 0.05 eV on average (1.5% of their mean, but 45% of the smallest), and their binding energies by up to 7%, though the cases that depend most on the k-mesh weren't among them. In 4 cases VASP, on the same structures, differed by up to 0.02 eV in the barrier (at most 8%) and up to 0.13 eV in the binding energy (29% of that one)."], "members": [{"member": "O in place of one S of the upper face", "note": "In r²SCAN+rVV10 the cell's moment is 2 μB at the upper landing and 0 at the top, so the barrier assumes that the spin changes freely on the way.", "r²SCAN+rVV10": 8.84, "HSE06+rVV10": 9.07, "rev-vdW-DF2": 8.58, "RPBE": 8.45}, {"member": "no defect", "note": "In r²SCAN+rVV10 the cell's moment is 2 μB at the upper landing and 0 at the top, so the barrier assumes that the spin changes freely on the way.", "r²SCAN+rVV10": 8.24, "HSE06+rVV10": 8.83, "rev-vdW-DF2": 7.84, "RPBE": 7.47}, {"member": "one S vacancy in the upper face", "note": "In r²SCAN+rVV10 the cell's moment is 2 μB at the upper landing and 0 at the top, so the barrier assumes that the spin changes freely on the way.", "r²SCAN+rVV10": 10.35, "HSE06+rVV10": 10.15, "rev-vdW-DF2": 9.92, "RPBE": 10.4}, {"member": "one W vacancy", "note": "In r²SCAN+rVV10 the opening holds the atom 3.8 eV more tightly than the perfect sheet does, so getting away costs more than passing.", "r²SCAN+rVV10": 1.36, "HSE06+rVV10": 1.1, "rev-vdW-DF2": 1.26, "RPBE": 1.38}, {"member": "two S vacancies, one in each face and as close as they can be", "r²SCAN+rVV10": 8.5, "HSE06+rVV10": 8.19, "rev-vdW-DF2": 8.33, "RPBE": 8.88}, {"member": "two neighbouring S vacancies in the upper face", "note": "On the way from below the atom meets a trap, out of which it has to climb about 9.2 eV in r²SCAN+rVV10, more than the barrier from that side.", "r²SCAN+rVV10": 9.01, "HSE06+rVV10": 8.78, "rev-vdW-DF2": 8.98, "RPBE": 9.39}, {"member": "a vacancy of one W and three of its S neighbours (cut from the upper face)", "note": "In r²SCAN+rVV10 the opening holds the atom 3.0 eV more tightly than the perfect sheet does, so getting away costs more than passing.", "r²SCAN+rVV10": 2.01, "HSE06+rVV10": 1.82, "rev-vdW-DF2": 1.91, "RPBE": 2.01}, {"member": "two neighbouring empty S columns", "r²SCAN+rVV10": 5.03, "HSE06+rVV10": 4.83, "rev-vdW-DF2": 5.2, "RPBE": 5.61}, {"member": "a vacancy of one W and all its six S neighbours", "note": "In r²SCAN+rVV10 the opening holds the atom 4.5 eV more tightly than the perfect sheet does, so getting away costs more than passing. ", "r²SCAN+rVV10": 0.97, "HSE06+rVV10": 0.87, "rev-vdW-DF2": 0.78, "RPBE": 0.94}], "agreement": {"margin": 0.1, "all methods": {"on_each_member's_sign": {"agree": 9, "disagree": 0}, "on_each_pair's_order": {"agree": 32, "disagree": 3, "too_close_to_tell": 1}}, "HSE06+rVV10 against r²SCAN+rVV10": {"on_each_member's_sign": {"agree": 9, "disagree": 0}, "on_each_pair's_order": {"agree": 33, "too_close_to_tell": 1}, "mean_difference": -0.0744, "mean_absolute_difference_as_percent_of_the_mean_size": 4.3, "mean_absolute_difference_in_changes_between_members_as_percent_of_their_mean_size": 6.9}, "rev-vdW-DF2 against r²SCAN+rVV10": {"on_each_member's_sign": {"agree": 9, "disagree": 0}, "on_each_pair's_order": {"agree": 36, "disagree": 0}, "mean_difference": -0.168, "mean_absolute_difference_as_percent_of_the_mean_size": 3.4, "mean_absolute_difference_in_changes_between_members_as_percent_of_their_mean_size": 5.1}, "RPBE against r²SCAN+rVV10": {"on_each_member's_sign": {"agree": 9, "disagree": 0}, "on_each_pair's_order": {"agree": 35, "disagree": 1}, "mean_difference": 0.0244, "mean_absolute_difference_as_percent_of_the_mean_size": 4.8, "mean_absolute_difference_in_changes_between_members_as_percent_of_their_mean_size": 11.1}}}, {"quantity": "the atom's binding energy in the deepest minimum that was found at the opening with the sheet's atoms in their places, from the free atom (positive where it binds), in eV", "methods_and_checks": ["Plane-wave PAW DFT in our DFT code, on a neutral, free-standing sheet. r²SCAN+rVV10 (in TaS₂ and NbS₂, rev-vdW-DF2) relaxed the minima and paths, which the learned potential PET-MAD-S 1.6 proposed, and the other functionals are single points at its structures. The barriers are unchecked, as we found no measured one for a metal's passage through a known opening. Against related measurements, mostly on supported sheets or bulk crystals, r²SCAN+rVV10 missed two of our marks. Taking a top under the free atom's energy plus 0.3 eV as passable, it gave 4 of 5 reported outcomes (3 of them inferred with DFT's help), but not the only one that was blocked, Au at bilayer silica. For K on graphene it gave a binding 46% (0.46 eV) stronger, and a height just over 7% lower, than those on graphite, against marks of 25% and 7%. It met our marks on 6 bond lengths in graphene's holes (1.2% off on average; 4 are EXAFS fits of N-doped carbon powders) and on adatoms' sites and magnetism (5 of 6 right, but not Co's site). The search can miss a lower path or minimum. A second one, with other random starts and twice the effort, moved 5 of 58 random cases' barriers by over 0.1 eV: one down by 0.4 eV (53%), and four up by 8 to 14%. Another learned potential led DFT to a barrier over 0.1 eV lower in 2 of 27 (by 4 to 5%), and to such a deeper minimum in 1 of 28 (by 7% of its binding). Cells about twice as large moved 10 barriers by 0.05 eV on average (1.5% of their mean, but 45% of the smallest), and their binding energies by up to 7%, though the cases that depend most on the k-mesh weren't among them. In 4 cases VASP, on the same structures, differed by up to 0.02 eV in the barrier (at most 8%) and up to 0.13 eV in the binding energy (29% of that one)."], "members": [{"member": "O in place of one S of the upper face", "r²SCAN+rVV10": 2.04, "HSE06+rVV10": 1.78, "rev-vdW-DF2": 1.6, "RPBE": 0.84}, {"member": "no defect", "r²SCAN+rVV10": 1.25, "HSE06+rVV10": 1.04, "rev-vdW-DF2": 0.85, "RPBE": 0.23}, {"member": "one S vacancy in the upper face", "r²SCAN+rVV10": 3.79, "HSE06+rVV10": 3.73, "rev-vdW-DF2": 3.12, "RPBE": 2.52}, {"member": "one W vacancy", "r²SCAN+rVV10": 5.02, "HSE06+rVV10": 5.05, "rev-vdW-DF2": 4.32, "RPBE": 3.72}, {"member": "two S vacancies, one in each face and as close as they can be", "r²SCAN+rVV10": 3.59, "HSE06+rVV10": 3.52, "rev-vdW-DF2": 3.04, "RPBE": 2.41}, {"member": "two neighbouring S vacancies in the upper face", "r²SCAN+rVV10": 4.11, "HSE06+rVV10": 4.03, "rev-vdW-DF2": 3.56, "RPBE": 2.94}, {"member": "a vacancy of one W and three of its S neighbours (cut from the upper face)", "r²SCAN+rVV10": 4.28, "HSE06+rVV10": 4.12, "rev-vdW-DF2": 3.71, "RPBE": 3.16}, {"member": "two neighbouring empty S columns", "r²SCAN+rVV10": 4.19, "HSE06+rVV10": 4.16, "rev-vdW-DF2": 3.59, "RPBE": 2.98}, {"member": "a vacancy of one W and all its six S neighbours", "r²SCAN+rVV10": 5.77, "HSE06+rVV10": 5.51, "rev-vdW-DF2": 5.28, "RPBE": 4.73}], "agreement": {"margin": 0.1, "all methods": {"on_each_member's_sign": {"agree": 9, "disagree": 0}, "on_each_pair's_order": {"agree": 32, "disagree": 0, "too_close_to_tell": 4}}, "HSE06+rVV10 against r²SCAN+rVV10": {"on_each_member's_sign": {"agree": 9, "disagree": 0}, "on_each_pair's_order": {"agree": 33, "disagree": 0, "too_close_to_tell": 3}, "mean_difference": -0.122, "mean_absolute_difference_as_percent_of_the_mean_size": 3.4, "mean_absolute_difference_in_changes_between_members_as_percent_of_their_mean_size": 7.8}, "rev-vdW-DF2 against r²SCAN+rVV10": {"on_each_member's_sign": {"agree": 9, "disagree": 0}, "on_each_pair's_order": {"agree": 33, "disagree": 0, "too_close_to_tell": 3}, "mean_difference": -0.552, "mean_absolute_difference_as_percent_of_the_mean_size": 14.6, "mean_absolute_difference_in_changes_between_members_as_percent_of_their_mean_size": 7.4}, "RPBE against r²SCAN+rVV10": {"on_each_member's_sign": {"agree": 9, "disagree": 0}, "on_each_pair's_order": {"agree": 34, "disagree": 0}, "mean_difference": -1.17, "mean_absolute_difference_as_percent_of_the_mean_size": 30.9, "mean_absolute_difference_in_changes_between_members_as_percent_of_their_mean_size": 7.0}}}]}